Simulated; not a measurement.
{"formula": "In3GeO6", "space_group": "Cmc2_1", "property": "band gap", "method": {"name": "HSE06, without phonons or spin–orbit coupling, but for the values that name the coupling", "program": "dft", "known_error": "In our tests HSE06 closed several narrow gaps, of up to 0.3 eV, and an optical one of 0.75 eV. A zero can also be false where the real crystal has a lower symmetry."}, "notes": ["The calculation keeps the crystal's symmetry, so it could miss a gap that needs orbitals or charges to order, or atoms to pair."], "values": {"band_gap_eV": 0.0, "band_gap_with_spin_orbit_eV": 0.0}, "structure": {"cell": {"a": 8.679, "b": 10.659, "c": 5.596}, "sites": [["In", "4a", 0, 0.0873, 0], ["In", "8b", 0.2068, 0.3834, 0.0292], ["Ge", "4a", 0, 0.3335, 0.5355], ["O", "4a", 0, 0.2775, 0.8451], ["O", "4a", 0, 0.4984, 0.5668], ["O", "8b", 0.163, 0.0093, 0.2584], ["O", "8b", 0.1644, 0.2794, 0.3796]], "relaxed_in": "r²SCAN", "starting_structure": "a calculated one from the Alexandria database"}, "ground_state": {"method": "r²SCAN", "program": "dft", "energy_above_hull_meV_per_atom": 131, "band_gap_eV": 0.0, "magnetic_order": "none"}, "notes_on_the_results": {"notes": ["When HSE06 is made self-consistent with spin–orbit coupling, there is still no gap."]}, "run_times": {"this_property": ["HSE06 single point with band energies (20 atoms, 54 k-points, bands at 9 k-points): 2.9 min on 16 vCPUs (Intel Xeon).", "r²SCAN+SOC single point with band energies (20 atoms, 96 k-points, with a search for the band edges over many further k-points): 38 s on 16 vCPUs (AMD EPYC).", "HSE06+SOC single point with band energies (20 atoms, 54 k-points, bands at 1 k-point): 7.7 min on 32 vCPUs (AMD EPYC).", "Together these used 5.0 vCPU-hours."]}}